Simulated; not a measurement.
{"formula": "Sr2CaTe3", "space_group": "P-3m1", "property": "Seebeck coefficient against doping and temperature", "of": {"carriers": "holes"}, "method": {"name": "Boltzmann equation at a constant relaxation time, on r²SCAN's bands with spin–orbit coupling and without rVV10", "program": "The DFT code and BoltzTraP2 26.3.1", "known_error": "In our only tests with gaps over 1 eV in r²SCAN, on three oxides and TiCoSb, whose gaps reach 2.2 eV, it fell short of all 14 measured coefficients, typically by a third. Our checks add no k-points between the lines that a note describes, so a value can occasionally be off by several times what they show, above all where many bands cross near an edge, as in a supercell."}, "notes": ["Each mass is that of one parabolic band with as many holes and the same conductivity or Seebeck coefficient.", "The values without an axis are for grains of all orientations side by side.", "While one sign of carrier conducts, the coefficient depends on how the relaxation time changes with energy, and not on its length. The second set of values has scattering in proportion to the density of states, which in doped crystals missed measurements by more, nearly always falling short, and sometimes had the wrong sign.", "The highest power factor is sought among the dopings of 10¹⁷ to 10²¹ per cm³ that give the coefficient the carriers' own sign, and leave the Fermi level within 0.5 eV of the gap.", "Doping only moves the Fermi level in the static crystal's bands, which is crude at 10²¹ per cm³. Phonon drag and polarons are left out, and whether the crystal can be so doped or so heated isn't calculated.", "The remaining notes are on the crystal's structure and ground state.", "The gap in r²SCAN+rVV10 is typically 20 to 30% too narrow, by our tests.", "With spin–orbit coupling a gap in r²SCAN+rVV10 is usually too narrow, so it needn't be nearer the real one than the gap without."], "values": {"net_doping_per_cm3": [1e+18, 1e+19, 1e+20, 1e+21], "seebeck_coefficient_microvolt_per_K": {"300 K": [457, 264, 101, 23], "600 K": [552, 355, 171, 48], "900 K": [607, 410, 220, 73]}, "seebeck_coefficient_with_scattering_by_density_of_states_microvolt_per_K": {"300 K": [397, 210, 64, 1], "600 K": [493, 297, 120, 7], "900 K": [546, 348, 161, 18]}, "seebeck_coefficient_by_axis_microvolt_per_K": {"a": {"300 K": [459, 265, 101, 27], "600 K": [552, 356, 172, 53], "900 K": [609, 412, 222, 80]}, "c": {"300 K": [453, 262, 101, 16], "600 K": [550, 354, 170, 37], "900 K": [604, 406, 215, null]}}, "conductivity_over_relaxation_time_1e18_per_ohm_m_s": {"300 K": [0.053, 0.53, 4.9, 34], "600 K": [0.049, 0.49, 4.6, 33], "900 K": [0.044, 0.44, 4.3, 31]}, "conductivity_over_relaxation_time_by_axis_1e18_per_ohm_m_s": {"a": {"300 K": [0.052, 0.52, 4.9, 35], "600 K": [0.049, 0.48, 4.6, 34], "900 K": [0.044, 0.44, 4.3, 32]}, "c": {"300 K": [0.054, 0.53, 5.0, 33], "600 K": [0.049, 0.49, 4.7, 31], "900 K": [0.044, 0.44, 4.2, 29]}}, "undoped_seebeck_coefficient_microvolt_per_K": {"900 K": -298}, "undoped_seebeck_coefficient_with_scattering_by_density_of_states_microvolt_per_K": {"900 K": -183}, "undoped_seebeck_coefficient_by_axis_microvolt_per_K": {"a": {"900 K": -295}, "c": {"900 K": -302}}, "undoped_conductivity_over_relaxation_time_1e18_per_ohm_m_s": {"900 K": 0.00014}, "undoped_conductivity_over_relaxation_time_by_axis_1e18_per_ohm_m_s": {"a": {"900 K": 0.00014}, "c": {"900 K": 0.00014}}, "undoped_carriers_of_each_sign_per_cm3": {"900 K": 1200000000000000.0}, "fermi_level_below_the_valence_band_top_eV": {"300 K": [-0.07, 0.0, 0.1, 0.38], "600 K": [-0.2, -0.08, 0.07, 0.37], "900 K": [-0.35, -0.17, 0.03, 0.35]}, "conductivity_mass_in_electron_masses": {"300 K": [0.53, 0.54, 0.57, 0.82], "600 K": [0.58, 0.58, 0.61, 0.85], "900 K": [0.63, 0.64, 0.66, 0.91]}, "seebeck_mass_in_electron_masses": {"300 K": [0.76, 0.76, 0.78, 0.78], "600 K": [0.79, 0.79, 0.8, 0.81], "900 K": [0.81, 0.81, 0.82, 0.84]}, "highest_power_factor_over_relaxation_time_1e10_W_per_m_K2_s": {"300 K": 5.2, "600 K": 14, "900 K": 23}, "doping_at_that_power_factor_per_cm3": {"300 K": 6e+19, "600 K": 2e+20, "900 K": 3e+20}, "seebeck_coefficient_at_that_power_factor_microvolt_per_K": {"300 K": 133, "600 K": 140, "900 K": 150}, "gap_of_these_bands_eV": 1.77}, "structure": {"cell": {"a": 4.637, "c": 11.369}, "sites": [["Sr", "2d", "1/3", "2/3", 0.3283], ["Ca", "1a", 0, 0, 0], ["Te", "1b", 0, 0, 0.5], ["Te", "2d", "1/3", "2/3", 0.8442]], "relaxed_in": "r²SCAN+rVV10", "starting_structure": "a calculated one from the Open Quantum Materials Database"}, "ground_state": {"method": "r²SCAN+rVV10", "program": "dft", "energy_above_hull_meV_per_atom": 6, "magnetic_order": "none"}, "notes_on_the_results": {"notes": ["The bands have a gap of 1.77 eV, against a gap of 2.04 eV without spin–orbit coupling.", "Within 0.3 eV of their top, the valence bands have maxima at Γ (one valley, shared by 2 bands).", "The sums count the calculated bands' states within 1.2 eV of the band edges, with BoltzTraP2's limit on the Fermi function's argument (fd._FD_XMAX) set to 60. For the second set, our script finds the mean squared velocity at each energy in bins of 0.005 meV, on up to eight randomly shifted k-meshes.", "BoltzTraP2 interpolated the bands from 500 k-points that symmetry leaves distinct, and misses further points near the edges by about 1 meV. The crystal's lattice planes lie up to 11.4 Å apart, so each k-point near a band edge was put on a line of 12 across the zone, at right angles to those planes. As a check, the sums were repeated with lines of half as many, and with a Fourier series that is smoother from one line to the next, each time with other random shifts. That changes the given tables of Seebeck coefficients and conductivities by 5% or less, with a coefficient's size taken as at least 86 μV/K and at most 500. Any that it changes by over 5%, or doesn't give, is null, as is an axis's coefficient wherever its conductivity is. So is any mass or power factor that rests on one, or itself changes by over 10%, or whose best doping isn't settled.", "The undoped values hang on the gap, and the coefficient above all on the assumption that electrons and holes have the same relaxation time. At 900 K they hold only for a perfect crystal, since a real one's defects can outnumber so few carriers. At 300 and 600 K so few carriers cross the gap that they aren't given."]}, "run_times": {"this_property": ["r²SCAN single point, 2 runs (6 atoms): 6 s (50 k-points) and 8 s (243 k-points) on 4 vCPUs (AMD EPYC).", "r²SCAN single point with band energies, 2 runs (6 atoms, 50 k-points): 7 s (bands at 20 k-points) and 9 s (bands at 52 k-points) on 4 vCPUs (AMD EPYC).", "r²SCAN+SOC single point with band energies, 3 runs (6 atoms, 50 k-points): from 11 s (bands at 31 k-points) to 27 s (bands at 102 k-points) on 16 vCPUs (Intel Xeon), summing to 65 s.", "r²SCAN+SOC single point with band energies, 2 runs (6 atoms, 50 k-points, bands at 150 k-points): 70 to 71 s each on 4 vCPUs (Intel Xeon).", "BoltzTraP2, band interpolation and Boltzmann transport, 3 runs (6 atoms, 8 bands): from 9 s (401 irreducible k-points) to 10 s (500 irreducible k-points) on 4 vCPUs (AMD EPYC), summing to 28 s.", "BoltzTraP2, band interpolation and search for valleys (6 atoms, 8 bands, 206 irreducible k-points): 3 s on 4 vCPUs (AMD EPYC).", "Together these used 31 vCPU-minutes."]}}